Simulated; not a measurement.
{"formula": "Tl2ZrBr5F", "space_group": "I4mm", "property": "band gap", "method": {"name": "HSE06, without phonons or spin–orbit coupling, but for the values that name the coupling", "program": "dft", "known_error": "In our tests on 150 semiconductors to which it gave 1 to 4 eV, HSE06 missed the measured gap by 0.3 eV on average, and was up to about 1 eV too narrow in ionic ones."}, "notes": ["The change that spin–orbit coupling makes to the gap is from HSE06 made self-consistent with it.", "In our tests on five halides of Tl or Pb, HSE06's gap with the coupling was 0.4 to 1.0 eV narrower than the measured one.", "Coordinates of k are in the reciprocal axes of the conventional cell."], "caution": "The crystal's structure or ground state is in some doubt; see the notes after the results.", "values": {"band_gap_eV": 3.38, "gap_type": "indirect", "valence_top_at": "zone-boundary point k = (0.5, 0.5, 0)", "conduction_bottom_at": "Γ", "least_direct_gap_eV": 3.42, "least_direct_gap_at": "Γ", "band_gap_with_spin_orbit_eV": 3.29, "gap_type_with_spin_orbit": "direct, or nearly so", "least_direct_gap_with_spin_orbit_eV": 3.29}, "structure": {"cell": {"a": 7.48, "c": 9.688}, "sites": [["Tl", "4b", 0, 0.5, 0], ["Zr", "2a", 0, 0, 0.2559], ["Br", "2a", 0, 0, 0.9859], ["Br", "8c", 0.2494, 0.2494, 0.2464], ["F", "2a", 0, 0, 0.456]], "relaxed_in": "r²SCAN+rVV10", "starting_structure": "a calculated one from the Alexandria database"}, "ground_state": {"method": "r²SCAN+rVV10", "program": "dft", "energy_above_hull_meV_per_atom": 63, "band_gap_eV": 2.65, "band_gap_with_spin_orbit_eV": 2.57, "magnetic_order": "none"}, "notes_on_the_results": {"notes": ["The remaining notes are on the crystal's structure and ground state.", "The crystal's relaxation moved far from the starting structure.", "The crystal's strongest bonds, judged by their lengths, formed layers before its relaxation, and now form a three-dimensional network."]}, "run_times": {"this_property": ["HSE06 single point with band energies (9 atoms, 45 k-points, bands at 5 k-points): 23 s on 16 vCPUs (Intel Xeon).", "HSE06 single point (9 atoms, 16 k-points): 9 s on 16 vCPUs (Intel Xeon).", "HSE06+SOC single point (9 atoms, 16 k-points): 68 s on 16 vCPUs (Intel Xeon).", "Together these used 27 vCPU-minutes."]}}